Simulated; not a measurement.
{"formula": "RaCuO2", "space_group": "Cmcm", "property": "magnetic ordering temperature, exchange couplings and magnons", "method": {"name": "r²SCAN linear response, with a classical Monte Carlo", "program": "The DFT code and UppASD 6.0.2"}, "notes": ["These values belong to the calculated collinear order, which may well not be the real one, and another order would have others.", "The spins are turned slightly, with all the electrons free to relax, and the energy is mapped on E = −Σ J e·e over pairs of unit vectors, so a positive J favours parallel spins.", "The response leaves out the U with which the crystal was relaxed.", "The model leaves out anisotropy, which can hold a collinear order against a small gain.", "The Curie–Weiss temperature is much rougher than an ordering temperature, and can have the wrong sign where couplings compete.", "A coupling's neighbours are the number of such pairs that an atom of its first site has, on average.", "With the same couplings, quantum spins S would have mean-field and Curie–Weiss temperatures (S + 1)/S times as large as these classical ones.", "The values leave out spin–orbit coupling.", "The remaining notes are on the crystal's structure and ground state.", "Nearly all the compounds of Ra from which the hull is built are copies of like elements' compounds, so a missing competing phase is likelier than usual.", "In our tests on ten oxides and oxychlorides of divalent Cu, the gap in r²SCAN with a U missed measured ones by 0.4 eV on average, and was from 1.0 too narrow to 0.4 too wide.", "r²SCAN+U can choose the wrong magnetic order, or give one to a crystal that really has none."], "values": {"neel_temperature_K": null, "mean_field_temperature_K": 438, "curie_weiss_temperature_K": -346, "model_keeps_the_order": false, "magnon_bandwidth_meV": null, "mean_spins_with_what_they_induce_μB": {"Cu": 0.59}, "chief_couplings": [{"pair": "Cu–Cu", "distance_Å": 2.87, "neighbours": 1, "spins": "parallel", "J_meV": 0.7}, {"pair": "Cu–Cu", "distance_Å": 2.87, "neighbours": 1, "spins": "opposed", "J_meV": 0.0}, {"pair": "Cu–Cu", "distance_Å": 4.07, "neighbours": 2, "spins": "opposed", "J_meV": -49.5}, {"pair": "Cu–Cu", "distance_Å": 4.13, "neighbours": 2, "spins": "parallel", "J_meV": -0.15}, {"pair": "Cu–Cu", "distance_Å": 6.43, "neighbours": 2, "spins": "half opposed", "J_meV": -2.0}, {"pair": "Cu–Cu", "distance_Å": 8.14, "neighbours": 2, "spins": "parallel", "J_meV": 7.5}, {"pair": "Cu–Cu", "distance_Å": 8.66, "neighbours": 4, "spins": "parallel", "J_meV": 0.02}]}, "structure": {"cell": {"a": 4.132, "b": 16.823, "c": 4.069}, "sites": [["Ra", "4c", 0, 0.1629, 0.25], ["Cu", "4c", 0, 0.4398, 0.25], ["O", "4c", 0, 0.3267, 0.25], ["O", "4c", 0, 0.5516, 0.25]], "relaxed_in": "r²SCAN+U (U = 3 eV on Cu)", "starting_structure": "a guess, made by putting other elements into another crystal's structure, with its cell estimated from like compounds, by learned potentials and a fit to DFT's volumes"}, "ground_state": {"method": "r²SCAN+U", "program": "dft", "energy_above_hull_meV_per_atom": 0, "magnetic_order": "antiferromagnetic"}, "notes_on_the_results": {"notes": ["In this calculation it is an insulator.", "All of one atom's couplings add up to: Cu +114 meV. In such a sum each counts as positive where it favours this order. The model fades them out between 7 and 14 Å, and each sum is of the faded ones, though the chief couplings are given whole. In the model, parallel spins lie 101 meV per spin above this order, with the structure held.", "Cooling periodic samples in UppASD finds nothing that counts as another order, but minimising the model's energy in our own scripts finds a coplanar state, such as a spiral, 0.10 meV per spin below this order. That gain is 0.2% of that state's energy. In that state the Cu–Cu pairs at 6.43 Å that are parallel in this order have a mean cosine of −0.05, and the Cu–Cu pairs at 6.43 Å that are opposed in this order have a mean cosine of −0.05.", "In a classical Monte Carlo (UppASD) a sample that wasn't shaped for the lower state orders at 9.4 K, against 438 K in mean field. Since that state isn't the collinear order that was calculated, only the mean-field figure, which is nearly the same for both, is given as a value. Its couplings of over a twentieth of the strongest join the spins only into chains. The Monte Carlo's figure then rests on what little holds the order together, and on the shape of the sample that was simulated, so it isn't given as a value. Whether and where the real crystal orders would also depend on quantum fluctuations and on the anisotropy, which is left out.", "The response is on a k-mesh of 108 points, with a smearing of 0.05 eV.", "On Cu, r²SCAN's magnons are probably too high, as Sr₂CuO₂Cl₂'s are by nearly half."]}, "run_times": {"this_property": ["r²SCAN single point (16 atoms, 60 k-points, spin-polarised, light settings): 19 s on 16 vCPUs (Intel Xeon).", "r²SCAN single point with exchange couplings (16 atoms, 108 k-points, spin-polarised): 5.2 min on 16 vCPUs (Intel Xeon).", "UppASD, classical Heisenberg Monte Carlo temperature scan with the model's ground state and spin waves (4 spins and 348 couplings per cell, supercells of some thousands of spins): 8.0 min on 2 vCPUs (AMD EPYC).", "Together these used 1.7 vCPU-hours."]}}